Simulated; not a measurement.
{"formula": "DyAl3(BO3)4", "space_group": "R32", "property": "second-order optical susceptibility", "method": {"name": "r²SCAN perturbation theory to third order, for the electrons at low frequency with the ions held", "program": "Our DFT code, with our own scripts for the figures over directions", "known_error": "In our tests on 17 crystals with gaps over 1.5 eV in r²SCAN, a main entry was typically 15% from the one measured with infrared light and at worst 3 times it, in NaNO₂, and small entries were far rougher."}, "notes": ["The response has local fields but no excitons, and keeps r²SCAN's own gap, which is about 6.4 eV on its k-mesh, though a mesh can miss the band edges.", "d is half of χ⁽²⁾, in Voigt's notation with x along a and z along c. Symmetry, and Kleinman's at low frequency, gives the entries that aren't listed, and all change sign in the inverted crystal.", "A powder's d is Kurtz and Perry's root mean square over orientations, which ignores phase matching. The largest d is a size, without its sign.", "The tests that give the known error had no compound of Dy.", "The remaining notes are on the crystal's structure and ground state.", "Dy is calculated as trivalent, with its 4f electrons held in the core, so their moment and levels are left out. Its PAW file is pslibrary's, regenerated with an added f projector that was set by agreement with VASP.", "The gap in r²SCAN is usually too narrow, but the 4f levels that are left out, above all Pr's and Tb's, can really lie inside a wide gap, and make the real one narrower still."], "structure": {"cell": {"a": 9.283, "c": 7.219}, "sites": [["Dy", "3a", 0, 0, 0], ["Al", "9d", 0.5557, 0, 0], ["B", "3b", 0, 0, 0.5], ["B", "9e", 0.4431, 0, 0.5], ["O", "9e", 0.5914, 0, 0.5], ["O", "9e", 0.8512, 0, 0.5], ["O", "18f", 0.0331, 0.2169, 0.1879]], "relaxed_in": "r²SCAN", "starting_structure": "a measured one from the Crystallography Open Database"}, "values": {"powder_d_pm_per_V": 1.25, "largest_d_with_pump_and_harmonic_polarised_alike_pm_per_V": 1.81, "light_polarised_for_that_d": "along a", "d_pm_per_V": {"d11": 1.81}, "refractive_indices_for_light_polarised": {"across c": 1.78, "along c": 1.707}, "miller_ratio_pm_per_V": 0.138}, "ground_state": {"method": "r²SCAN", "program": "our DFT code", "energy_above_hull_meV_per_atom": 0, "magnetic_order_without_4f_moments": "none"}, "notes_on_the_results": {"notes": ["Miller's ratio is the powder's d over the cube of the mean linear susceptibility. The run bounds its own numerical error at 0.03 pm/V in an entry of d."]}, "run_times": {"this_property": ["Our DFT code, r²SCAN DFPT Raman tensors and χ⁽²⁾ with their ground state (20 atoms, 3×3×3 k-mesh, 4×4×4 k-mesh for the field's response in a reduced basis): 5.2 min on 16 vCPUs (AMD EPYC)."]}}